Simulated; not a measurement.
{"formula": "C12H36AlCl3O6S6", "space_group": "R-3", "property": "electric field gradients and quadrupole couplings", "method": {"name": "r²SCAN+rVV10", "program": "dft", "known_error": "In our tests on 74 crystals, 83 quadrupole couplings of various elements lay typically 10% from the measured ones, and within 25% four times in five, though small ones can be far off."}, "notes": ["The gradients are for atoms at rest. Vzz is the tensor's principal value of largest size. A coupling is the size of eQVzz/h, for the isotope's tabulated quadrupole moment Q (Stone, IAEA, INDC(NDS)-0833, 2021). A site's number counts its element's sites in the structure's order.", "Our tests had no ²H. Where water or a CH₃, NH₃ or NH₄ group turns, a measured coupling is an average, and can be far smaller.", "The remaining notes are on the crystal's structure and ground state.", "In a crystal of molecules, the gap in r²SCAN+rVV10 was typically 35 to 45% narrower than by G₀W₀ in our tests."], "structure": {"cell": {"a": 10.4, "c": 20.946}, "sites": [["Al", "3a", 0, 0, 0], ["H", "18f", 0.0376, 0.4147, 0.4794], ["H", "18f", 0.0449, 0.6119, 0.9597], ["H", "18f", 0.0164, 0.2052, 0.1831], ["H", "18f", 0.0198, 0.7714, 0.6803], ["H", "18f", 0.0438, 0.1871, 0.3915], ["H", "18f", 0.0381, 0.775, 0.4948], ["C", "18f", 0.0121, 0.2622, 0.3691], ["C", "18f", 0.0255, 0.2955, 0.153], ["O", "18f", 0.0327, 0.8687, 0.9491], ["S", "18f", 0.0532, 0.48, 0.7439], ["Cl", "3b", 0, 0, 0.5], ["Cl", "6c", 0, 0, 0.2502]], "relaxed_in": "r²SCAN+rVV10", "starting_structure": "a measured one from the Crystallography Open Database"}, "values": {"sites": {"Al": {"Vzz_1e21_V_per_m2": 0.048, "asymmetry": 0.0, "isotope": "27Al", "quadrupole_coupling_size_MHz": 0.172, "highest_NQR_line_MHz": 0.052}, "H1": {"Vzz_1e21_V_per_m2": 2.71, "asymmetry": 0.03, "isotope": "2H", "quadrupole_coupling_size_MHz": 0.187, "highest_NQR_line_MHz": 0.142}, "H2": {"Vzz_1e21_V_per_m2": 2.61, "asymmetry": 0.05, "isotope": "2H", "quadrupole_coupling_size_MHz": 0.181, "highest_NQR_line_MHz": 0.138}, "H3": {"Vzz_1e21_V_per_m2": 2.48, "asymmetry": 0.04, "isotope": "2H", "quadrupole_coupling_size_MHz": 0.171, "highest_NQR_line_MHz": 0.13}, "H4": {"Vzz_1e21_V_per_m2": 2.73, "asymmetry": 0.06, "isotope": "2H", "quadrupole_coupling_size_MHz": 0.189, "highest_NQR_line_MHz": 0.144}, "H5": {"Vzz_1e21_V_per_m2": 2.68, "asymmetry": 0.04, "isotope": "2H", "quadrupole_coupling_size_MHz": 0.185, "highest_NQR_line_MHz": 0.141}, "H6": {"Vzz_1e21_V_per_m2": 2.6, "asymmetry": 0.04, "isotope": "2H", "quadrupole_coupling_size_MHz": 0.18, "highest_NQR_line_MHz": 0.137}, "C1": {"Vzz_1e21_V_per_m2": 2.55, "asymmetry": 0.14}, "C2": {"Vzz_1e21_V_per_m2": 2.76, "asymmetry": 0.19}, "O": {"Vzz_1e21_V_per_m2": 17.3, "asymmetry": 0.11, "isotope": "17O", "quadrupole_coupling_size_MHz": 10.7, "highest_NQR_line_MHz": 3.2}, "S": {"Vzz_1e21_V_per_m2": -21.6, "asymmetry": 0.58, "isotope": "33S", "quadrupole_coupling_size_MHz": 36.2, "highest_NQR_line_MHz": 19.1}, "Cl1": {"Vzz_1e21_V_per_m2": 0.29, "asymmetry": 0.0, "Vzz_axis": "along c", "isotope": "35Cl", "quadrupole_coupling_size_MHz": 0.565, "highest_NQR_line_MHz": 0.282}, "Cl2": {"Vzz_1e21_V_per_m2": -0.88, "asymmetry": 0.0, "Vzz_axis": "along c", "isotope": "35Cl", "quadrupole_coupling_size_MHz": 1.74, "highest_NQR_line_MHz": 0.872}}}, "ground_state": {"method": "r²SCAN+rVV10", "program": "dft", "energy_above_hull_meV_per_atom": 134, "magnetic_order": "none"}, "notes_on_the_results": {"notes": ["By Löwdin's projections, Cl1's p orbital along the axis of Vzz holds 1.93 electrons, and the two across it 1.91 each on average; Cl2's p orbital along the axis of Vzz holds 1.93 electrons, and the two across it 1.91 each on average. These counts move charge from anions to cations, so they compare only between sites with like neighbours, and to about 0.03 electron. In our tests an imbalance of under 0.2 electron followed the gradient poorly."]}, "run_times": {"this_property": ["r²SCAN+rVV10 single point with electric field gradients (64 atoms, 4×4×4 k-mesh): 10 s on 16 vCPUs (AMD EPYC).", "r²SCAN+rVV10 single point (64 atoms, 4×4×4 k-mesh): 22 s on 16 vCPUs (Intel Xeon).", "Together these used 8.5 vCPU-minutes."]}}